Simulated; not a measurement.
{"formula": "Rb2PbGeI6", "space_group": "Fm-3m", "property": "band gap", "method": {"name": "HSE06, without phonons or spin–orbit coupling, but for the values that name the coupling", "program": "dft", "known_error": "In our tests on 56 compounds of Tl, Pb or Bi, HSE06 without spin–orbit coupling missed the measured gap by 0.5 eV on average, and was usually too wide."}, "notes": ["The change that spin–orbit coupling makes to the gap is from HSE06 made self-consistent with it.", "If this is a halide perovskite, its gap with the coupling is far too narrow: in our tests by 0.5 eV with germanium, and in static cubic cells by 1.1 to 2.1 with tin and 1.5 with lead.", "The remaining notes are on the crystal's structure and ground state.", "The ground state's two gaps alone don't show whether spin–orbit coupling has inverted the bands."], "caution": "Some of these results are doubtful; see the notes after them.", "structure": {"cell": {"a": 12.101}, "sites": [["Rb", "8c", 0.25, 0.25, 0.25], ["Pb", "4a", 0, 0, 0], ["Ge", "4b", 0.5, 0.5, 0.5], ["I", "24e", 0.2581, 0, 0]], "relaxed_in": "r²SCAN+rVV10", "starting_structure": "a calculated one from the Alexandria database"}, "values": {"band_gap_eV": 1.2, "gap_type": "direct", "valence_top_at": "Γ", "conduction_bottom_at": "Γ", "least_direct_gap_eV": 1.2, "band_gap_with_spin_orbit_eV": 0.34, "least_direct_gap_with_spin_orbit_eV": 0.34}, "ground_state": {"method": "r²SCAN+rVV10", "program": "dft", "energy_above_hull_meV_per_atom": 71, "band_gap_eV": 0.98, "band_gap_with_spin_orbit_eV": 0.18, "magnetic_order": "none"}, "notes_on_the_results": {"notes": ["In so narrow a gap the coupling may have inverted the bands, which this calculation doesn't check."]}, "run_times": {"this_property": ["HSE06 single point, 2 runs (10 atoms): 14 s (16 k-points) and 21 s (4×4×4 k-mesh) on 16 vCPUs (Intel Xeon).", "HSE06 single point with band energies (10 atoms, 3×3×3 k-mesh, bands at 1 k-point): 25 s on 16 vCPUs (Intel Xeon).", "HSE06+SOC single point (10 atoms, 3×3×3 k-mesh): 2.3 min on 16 vCPUs (Intel Xeon).", "HSE06+SOC single point with band energies, 3 runs (10 atoms, 3×3×3 k-mesh, bands at 2 k-points): 2.6 to 2.9 min each on 32 vCPUs (Intel Xeon), summing to 8.4 min.", "Together these used 5.4 vCPU-hours."]}}